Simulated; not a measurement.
{"formula": "BiU3O4", "space_group": "P4/mmm", "property": "plasma frequency and Fermi velocity", "method": {"name": "r²SCAN+U (U = 1 eV on uranium)", "program": "The DFT code and BoltzTraP2 26.3.1", "known_error": "In our tests on 28 metals, its plasma frequencies missed the measured ones by 13% in the median and were mostly too high, most of all in the magnets Fe and FeSn, at 1.7 and 2.6 times the measured."}, "notes": ["BoltzTraP2 interpolated the bands from 1905 irreducible k-points. The sums over the Fermi surface are at 300 K, without spin–orbit coupling, averaged over magnetic domains. The plasma frequency is Drude's, unscreened. All electrons are taken to have one mean free path λ, which isn't calculated. Correlations that make electrons heavier are left out.", "In reality an actinide's 5f bands are much changed by spin–orbit coupling and by correlation, which are left out, so these figures are only a rough guide wherever those bands reach the Fermi level.", "These figures depend on the U, and this method can leave a real Mott insulator metallic.", "These are the figures of the magnetic order that is given, and can change much with that order.", "The remaining notes are on the crystal's structure and ground state.", "An order of f orbitals can distort a crystal far more here than it really does.", "r²SCAN+U can choose the wrong magnetic order, or give one to a crystal that really has none."], "caution": "The crystal's structure or ground state is in some doubt; see the notes after the results.", "values": {"plasma_frequency_eV": 2.25, "rms_fermi_velocity_1e5_m_per_s": 3.14, "resistivity_times_mean_free_path_1e-16_ohm_m2": 39.9, "lowest_plasma_frequency_eV": 0.74, "highest_plasma_frequency_eV": 2.71, "resistivity_times_mean_free_path_along_best_axis_1e-16_ohm_m2": 29.2, "resistivity_times_mean_free_path_along_worst_axis_1e-16_ohm_m2": 149, "spin_polarisation_of_current_percent": -16}, "structure": {"cell": {"a": 3.949, "c": 9.413}, "sites": [["Bi", "1a", 0, 0, 0], ["U", "1b", 0, 0, 0.5], ["U", "2h", 0.5, 0.5, 0.2233], ["O", "4i", 0, 0.5, 0.3544]], "relaxed_in": "r²SCAN+U (U = 1 eV on uranium)", "starting_structure": "a guess, made by putting other elements into another crystal's structure, and relaxing or resizing it with learned potentials"}, "ground_state": {"method": "r²SCAN+U", "program": "dft", "energy_above_hull_meV_per_atom": 4, "magnetic_order": "ferromagnetic"}, "notes_on_the_results": {"notes": ["The plasma frequency is 2.71 eV in the ab plane and 0.74 along c, with a root mean square of 2.25.", "The resistivity times λ is 29.2 × 10⁻¹⁶ Ω m² in the ab plane and 149 along c, with a harmonic mean of 39.9.", "The mean plasma frequency is 1.46 eV for the majority spin and 1.71 eV for the minority spin, which add in squares. In these sums the two spins have 0.33 and 0.03 states per eV and atom, with root-mean-square velocities of 2.14 and 7.85 × 10⁵ m/s. With one relaxation time, the current's spin polarisation is 16%, in favour of the minority spin.", "The remaining notes are on the crystal's structure and ground state.", "The search of magnetic orders also led to another form, with space group C2/m and 18.35 Å³ per atom, which is 5 meV per atom lower, and which the energy above the hull doesn't count.", "The ground state's moments on uranium are the spins alone, without the orbital moments that spin–orbit coupling brings. The real moments on uranium, and their order, may be quite different, and in many such metals they vanish.", "An order of the f orbitals strains the crystal by up to 2.0% and shifts atoms by up to 0.04 Å, which is averaged out in the structure that is given.", "The crystal comes out as a metal with its U, which suits insulators: a U favours moments, and an order of charges or orbitals that would open a gap can be missed.", "Spin–orbit coupling takes the ground state's density of states at the Fermi level from 0.37 to 0.46 per eV per atom."]}, "run_times": {"this_property": ["r²SCAN+U single point with band energies, 7 runs (8 atoms, 648 k-points, spin-polarised): from 2.2 min (bands at 253 k-points) to 6.0 min (bands at 635 k-points) on 16 vCPUs, summing to 22 min.", "BoltzTraP2, band interpolation and Boltzmann transport, 3 runs (8 atoms, 6 bands): from 7 s (253 irreducible k-points) to 19 s (1,905 irreducible k-points) on 4 vCPUs (Intel Xeon), summing to 34 s.", "Together these used 5.8 vCPU-hours."]}}